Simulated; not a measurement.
{"formula": "C12H16K2N12O16Zn", "space_group": "C2/m", "property": "band gap under pressure", "method": {"name": "r²SCAN+rVV10, from cells of slightly less and more volume with the shape and atoms relaxed, at 0 K", "program": "dft", "known_error": "In our tests of r²SCAN on nine mostly stiff crystals without moments, the gap's dE/d ln V was on average 1.0 eV from the measured one and its dE/dP 7 meV per GPa, though a soft crystal's error per GPa can be many times that."}, "notes": ["The remaining notes are on the crystal's structure and ground state.", "The gap in r²SCAN+rVV10 is typically 20 to 30% too narrow, by our tests."], "caution": "Some of these results are doubtful; see the notes after them.", "values": {"gap_slope_with_pressure_meV_per_GPa": -45.0, "gap_slope_with_log_volume_eV": 1.23, "least_direct_gap_slope_with_log_volume_eV": 0.81, "hydrostatic_bulk_modulus_GPa": 27.3}, "structure": {"cell": {"a": 11.671, "b": 15.881, "c": 6.767, "beta": 117.34}, "sites": [["K", "4i", 0.3541, 0, 0.1302], ["Zn", "2a", 0, 0, 0], ["C", "4g", 0, 0.3153, 0], ["C", "4h", 0, 0.3179, 0.5], ["C", "8j", 0.1021, 0.1841, 0.5092], ["C", "8j", 0.1042, 0.1808, 0.0151], ["O", "4g", 0, 0.3924, 0], ["O", "4h", 0, 0.3949, 0.5], ["O", "4i", 0.0921, 0, 0.7892], ["O", "4i", 0.1777, 0, 0.2976], ["O", "8j", 0.1983, 0.1474, 0.516], ["O", "8j", 0.2026, 0.1459, 0.0296], ["N", "4g", 0, 0.1376, 0], ["N", "4h", 0, 0.1413, 0.5], ["N", "8j", 0.1011, 0.2709, 0.5109], ["N", "8j", 0.1011, 0.2681, 0.0128], ["H", "8j", 0.0625, 0.0493, 0.6906], ["H", "8j", 0.1787, 0.2996, 0.0134], ["H", "8j", 0.1783, 0.3027, 0.5101], ["H", "8j", 0.1865, 0.0498, 0.3898]], "relaxed_in": "r²SCAN+rVV10", "starting_structure": "a measured one from the Crystallography Open Database"}, "ground_state": {"method": "r²SCAN+rVV10", "program": "dft", "energy_above_hull_meV_per_atom": 0, "band_gap_eV": 4.97, "magnetic_order": "none"}, "notes_on_the_results": {"notes": ["With 2% less and more volume (steps of 0.02 in ln V), and the shape and atoms relaxed, the pressure changes by +0.58 and −0.51 GPa, which is a bulk modulus of 27.3 GPa. Each 1% of volume changes a by 0.17%, b by 0.10% and c by 0.61%, and the angles too.", "The r²SCAN+rVV10 gap changes by −26 meV when squeezed and by +24 meV when stretched, so dE/d ln V is 1.23 eV and dE/dP is −45.0 meV per GPa.", "The least direct gap changes by −16 meV when squeezed and by +16 meV when stretched, so its dE/d ln V is 0.81 eV and its dE/dP is −29.5 meV per GPa.", "A slope of under 1 eV in the volume is within the method's error, so even its sign is unsure."]}, "run_times": {"this_property": ["r²SCAN+rVV10 relaxation in a fixed cell, 7 runs (59 atoms, 80 k-points): from 16 s (2 steps) to 1.8 min (7 steps) on 16 vCPUs, summing to 6.5 min.", "r²SCAN+rVV10 single point with band energies, 3 runs (59 atoms, 24 k-points, bands at 54 k-points): 21 to 31 s each on 16 vCPUs (Intel Xeon), summing to 82 s.", "Together these used 2.1 vCPU-hours."]}}